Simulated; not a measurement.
{"formula": "Sr6Bi3Sb", "space_group": "P2_1/c", "property": "refractive index and optical absorption", "method": {"name": "r²SCAN with spin–orbit coupling, by independent particles, with the shift that would give HSE06's gap without the coupling, and without excitons, local fields or phonons", "program": "dft", "known_error": "In our tests it missed 15 measured gaps of compounds of Tl, Pb or Bi by 0.4 eV on average, mostly too low, and eight refractive indices were 4% too high."}, "notes": ["Each transition is smeared by 0.1 eV, which limits how well an onset is placed.", "The remaining notes are on the crystal's structure and ground state.", "The ground state's two gaps alone don't show whether spin–orbit coupling has inverted the bands.", "Without spin–orbit coupling, the gap in r²SCAN+rVV10 of a compound of Pb, Bi or Po can be far wider than the real one, as it is in PbTe and Bi₂Te₃.", "With spin–orbit coupling a gap in r²SCAN+rVV10 is usually too narrow, unless the bands are inverted, so it needn't be nearer the real one than the gap without."], "caution": "Some of these results are doubtful; see the notes after them.", "structure": {"cell": {"a": 8.258, "b": 8.828, "c": 14.233, "beta": 124.95}, "sites": [["Sr", "4e", 0.1137, 0.1832, 0.4311], ["Sr", "4e", 0.2405, 0.6902, 0.4227], ["Sr", "4e", 0.4065, 0.0802, 0.2516], ["Bi", "2a", 0, 0, 0], ["Bi", "4e", 0.2207, 0.0798, 0.7468], ["Sb", "2d", 0.5, 0, 0.5]], "relaxed_in": "r²SCAN+rVV10", "starting_structure": "a calculated one from the Alexandria database"}, "values": {"refractive_index_at_long_wavelengths": 3.1, "electronic_permittivity": 9.63, "refractive_index_at_589_nm": 3.43, "refractive_index_at_589_nm_by_polarisation": {"along b": 3.26, "perpendicular to the bc plane": 3.46, "along c": 3.57}, "birefringence_at_long_wavelengths": 0.083, "birefringence_at_589_nm": 0.317, "abbe_number": null, "onset_of_direct_absorption_at_1_per_μm_eV": 0.6, "onset_above_band_gap_eV": 0.0, "onset_of_direct_absorption_at_10_per_μm_eV": 1.57, "direct_absorption_at_589_nm_per_μm": 29, "efficiency_of_an_ideal_solar_cell_0.5_μm_thick_by_direct_absorption_percent": 16.6}, "ground_state": {"method": "r²SCAN+rVV10", "program": "dft", "energy_above_hull_meV_per_atom": 89, "magnetic_order": "none"}, "notes_on_the_results": {"notes": ["Every transition is moved up by 0.03 eV, which without the coupling would make the least direct gap 0.88 eV, as in HSE06. The coupling narrows r²SCAN's least direct gap by 0.28 eV, to 0.57 eV, which the shift makes 0.60 eV. It narrows r²SCAN's band gap by 0.28 eV, and the same change turns the 0.88 eV in HSE06 into 0.60 eV.", "Some polarisation reaches 1 per μm at 0.60 eV, but from 0.75 to 0.91 eV none does, and only at 0.93 eV do they all. The first polarisation lies at 19° from c and the last along b, 90° apart. In between, the strongest absorption falls back to 0.39 per μm, at 0.84 eV.", "Up to 8 eV, the mean ε₂, smoothed by 0.1 eV, has a peak of 12 at 2.8 eV.", "Light of 589 nm lies above the direct gap, so the index there is the real part of a complex one, which we haven't tested and which can change fast with the wavelength. The mean index doesn't rise from 656 nm to 486, where it is 3.61 and 3.17, so it has no Abbe number.", "Sunlight (AM1.5G) offers 62.3 mA/cm² above the band gap of 0.60 eV, of which a film 500 nm thick on a mirror, with no reflection at its front, absorbs 55.2. With only the radiative loss of a perfect absorber with that gap, a film's efficiency would be 16.6%.", "Without the coupling, by the same functional and shift, absorption would reach 1 per μm at 1.19 eV, which is 0.31 eV above its band gap of 0.88 eV; at 589 nm the absorption would be 21 per μm and the index 3.69; a film's efficiency would be 24.5%.", "A weaker band lies below the main absorption, and the onset at 1 per μm may be either's."]}, "run_times": {"this_property": ["r²SCAN single point (20 atoms, 12 k-points): 17 s on 4 vCPUs (AMD EPYC).", "r²SCAN single point (20 atoms, 54 k-points): 14 s on 16 vCPUs (AMD EPYC).", "r²SCAN single point with band energies, 2 runs (20 atoms, 36 k-points): 14 s (bands at 5 k-points) and 35 s (bands at 78 k-points) on 16 vCPUs (AMD EPYC).", "HSE06 single point with band energies (20 atoms, 12 k-points, bands at 6 k-points): 29 s on 32 vCPUs (AMD EPYC).", "r²SCAN+SOC single point with band energies (20 atoms, 24 k-points, with a search for the band edges over many further k-points): 36 s on 16 vCPUs (AMD EPYC).", "r²SCAN+SOC ground state and band symmetries (20 atoms, 4×4×4 k-mesh): 8.1 min on 16 vCPUs (AMD EPYC).", "r²SCAN+SOC single point with independent-particle optics (20 atoms, 24 k-points, 192-point k-mesh for the optics, 640 bands): 12 min on 16 vCPUs (AMD EPYC).", "r²SCAN single point with independent-particle optics, 2 runs (20 atoms, 320 bands): 63 s (48 k-points, 24-point k-mesh for the optics, k·p interpolation between the k-points) and 1.9 min (24 k-points, 192-point k-mesh for the optics) on 16 vCPUs (AMD EPYC).", "Together these used 6.7 vCPU-hours."]}}